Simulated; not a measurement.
{"formula": "Cu4ZrSe4", "space_group": "I-42m", "property": "Pockels effect", "method": {"name": "r²SCAN perturbation theory for χ⁽²⁾, the Raman tensors, the Born charges and the vibrations at Γ, in a clamped cell at 0 K and at low optical frequency", "program": "The DFT code, with our own scripts for combining those by Veithen, Gonze and Ghosez's formula", "known_error": "In our tests on ten bulk crystals with gaps over 1.5 eV in r²SCAN, a main entry was typically 16% from the measured one and 0.6 to 1.3 times it, but three or four times off against films of AlN and GaN, and other entries were rougher."}, "notes": ["r is in Voigt's notation, with x, y and z along a, b and c. Symmetry gives the entries that aren't listed, and all change sign in the inverted crystal.", "Each largest value is over all polarisations of the light and directions of the field. The field's sense, which isn't given, is the one that makes r positive, and its parts' signs follow that.", "A field E changes the refractive index n by −n³rE/2.", "Copper's filled 3d levels lie too high in r²SCAN, which often makes the gap far too narrow, so the electrons' response may be several times too large.", "The remaining notes are on the crystal's structure and ground state.", "r²SCAN puts Cu's and Ag's filled d levels too high, so such a compound's gap is typically 0.6 to 1.1 eV too narrow, and can close."], "values": {"largest_r_pm_per_V": 3.03, "largest_n3r_pm_per_V": 76.7, "largest_n3r_over_the_permittivity_along_the_field_pm_per_V": 7.92, "of_the_largest_r": {"light_polarised": "at θ = 57° from z and φ = 45° from x", "field": "at θ = 50° from z and φ = 45° from x", "electrons_part_pm_per_V": 4.03, "ions_part_pm_per_V": -1.01, "clamped_permittivity_along_the_field": 9.68, "vibrations_that_give_most": [{"frequency_cm-1": 159, "part_pm_per_V": -0.33, "kinetic_energy": "70% on Cu and 24% on Se"}, {"frequency_cm-1": 163, "part_pm_per_V": -0.21, "kinetic_energy": "61% on Cu, 24% on Se and 16% on Zr"}, {"frequency_cm-1": 103, "part_pm_per_V": -0.2, "kinetic_energy": "83% on Cu and 16% on Se"}]}, "r_pm_per_V": {"r63": 2.76, "r41": 2.54}, "electrons_parts_pm_per_V": {"r63": 3.52, "r41": 3.49}, "ions_parts_pm_per_V": {"r63": -0.76, "r41": -0.95}, "refractive_indices_for_light_polarised": {"across c": 2.933, "along c": 2.947}}, "structure": {"cell": {"a": 5.722, "c": 11.45}, "sites": [["Cu", "4c", 0, 0.5, 0], ["Cu", "4e", 0, 0, 0.2463], ["Zr", "2a", 0, 0, 0], ["Se", "8i", 0.2439, 0.2439, 0.3722]], "relaxed_in": "r²SCAN", "starting_structure": "a calculated one from the Alexandria database"}, "ground_state": {"method": "r²SCAN", "program": "dft", "energy_above_hull_meV_per_atom": 53, "magnetic_order": "none"}, "notes_on_the_results": {"notes": ["The electrons' response keeps r²SCAN's own gap, which is about 1.6 eV on its k-mesh, though a mesh can miss the band edges. The cell is clamped, as above its acoustic resonances, so the part that a piezoelectric strain adds is left out.", "The product n³r is largest for about the same light and field as r.", "The ratio of n³r to the clamped permittivity along the field is largest for about the same light and field as r."]}, "run_times": {"this_property": ["r²SCAN DFPT Raman tensors and χ⁽²⁾ with their ground state (9 atoms, 4×4×4 k-mesh, 7×7×7 k-mesh for the density and further k-points of its own for the field's response): 1.9 min on 16 vCPUs (Intel Xeon).", "r²SCAN DFPT Γ-point phonons, permittivity and Born charges with their ground state (9 atoms, 75 k-points, further k-points of its own for the field's response): 43 s on 16 vCPUs (Intel Xeon).", "Together these used 42 vCPU-minutes."]}}